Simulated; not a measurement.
{"formula": "Zn2Sn2AsP3", "space_group": "C2", "property": "point defect", "of": {"defect": "Sb on Sn's site"}, "method": {"name": "DD-RSH-CAM supercell at one k-point, with the atoms held where r²SCAN left them after a search in PBEsol, and corrected for its size", "program": "VASP 6.6.1, with our DFT code for the band gap and the permittivities, and pydefect 0.10.1 for the correction", "known_error": "Seventeen donors' levels were 0.19 eV from measured ones on average, but the six deeper than 0.1 eV were 0.4 off and the worst 1.7."}, "notes": ["Charges from +1 to −1 were calculated, in a supercell of 48 atoms whose images lie 10.7 Å apart. There, at one mean-value k-point, away from Γ, VASP relaxed nine defect structures with PBEsol, and then, with r²SCAN, the best at each charge that the defect held. A relaxation stops, often at its first step in the second functional, once it is predicted to gain under 4 meV more in the first or 8 meV in the second, and that gain is counted. One that runs out of steps may have up to 50 meV left. The size correction (after Kumagai and Oba) uses a static permittivity of 13.2 to 13.7 by axis.", "Only the nearest neighbours are listed, so longer bonds may be left out."], "values": {"host_band_gap_eV": 1.46, "stable_charges": [1, 0], "transition_levels": [{"charges": "+1/0", "above_valence_band_eV": 1.38, "below_conduction_band_eV": 0.08}]}, "structure": {"cell": {"a": 12.781, "b": 5.695, "c": 5.71, "beta": 116.55}, "sites": [["Zn", "4c", 0.1293, 0, 0.8695], ["Sn", "4c", 0.1256, 0.512, 0.379], ["As", "2a", 0, 0.229, 0], ["P", "2b", 0, 0.7797, 0.5], ["P", "4c", 0.2501, 0.2582, 0.7693]], "relaxed_in": "r²SCAN", "starting_structure": "a calculated one from the Open Quantum Materials Database"}, "ground_state": {"method": "r²SCAN", "program": "our DFT code", "energy_above_hull_meV_per_atom": 3, "magnetic_order": "none"}, "notes_on_the_results": {"notes": ["VASP then ran DD-RSH-CAM on three of the defect's structures and on the perfect cell, with the atoms held. Those are the states that were stable in r²SCAN or might become so, and the hybrid hasn't tested any other charge. The valence-band top is the perfect cell's highest level, moved by r²SCAN's step from its k-point to the true top, and the gap of 1.5 eV is DD-RSH-CAM's by our DFT code. These values leave out spin–orbit coupling, which narrows the ground state's gap by 0.04 eV. DD-RSH-CAM's share of exact exchange falls from 100% at short range to 9% at long range, which is the inverse of the crystal's electronic permittivity, and is half way between at 0.4 Å.", "As the Fermi level rises through the gap, the defect's charge goes from +1 to 0. (+1/0) lies 1.38 eV above the valence-band top and 0.08 eV below the conduction-band bottom. No negative state was found to be stable in the gap (though the crossing (0/−1) lies only 0.19 eV inside the conduction band).", "Counting from the valence-band top, the study from r²SCAN's energies, in HSE06's gap of 1.4 eV, has (+1/0) at 1.10 eV. That puts (+1/0) 0.29 eV below HSE06's conduction-band bottom.", "At a charge of +1, it has 3 P at 2.53 Å and 1 As at 2.61 Å, where Sn had 3 P at 2.53 Å and 1 As at 2.60 Å. At a charge of 0, with one unpaired electron and 82% of the atoms' spin on three P, one Sb and one As, it has 3 P at 2.60 to 2.65 Å and 1 As at 2.67 Å, where Sn had 3 P at 2.53 Å and 1 As at 2.60 Å.", "The remaining notes are on the crystal's structure and ground state.", "At its size, the gap in r²SCAN is typically 20 to 40% too narrow, by our tests, and can be under half the real one."]}, "run_times": {"this_property": ["Our DFT code, r²SCAN DFPT permittivity and Born charges with their ground state (8 atoms, 128 k-points, 9×9×9 k-mesh for the density and further k-points of its own for the field's response): 89 s on 16 vCPUs (AMD EPYC).", "Our DFT code, RPA@r²SCAN dielectric matrix at one q-point with its ground state (8 atoms, 4 k-points, 775 empty bands, 150 eV screening cutoff): 20 s on 16 vCPUs (Intel Xeon).", "Our DFT code, DD-RSH-CAM single point (8 atoms, 75 k-points): 1.8 min on 16 vCPUs (Intel Xeon).", "Our DFT code, DD-RSH-CAM's screened stand-in single point with band energies (8 atoms, 75 k-points, bands at 3 k-points): 2.4 min on 16 vCPUs (Intel Xeon).", "Our DFT code, r²SCAN single point (8 atoms, 48 k-points): 13 s on 4 vCPUs (Intel Xeon Platinum 8488C).", "Our DFT code, HSE06 single point with band energies (8 atoms, 75 k-points, bands at 3 k-points): 86 s on 16 vCPUs (Intel Xeon).", "Our DFT code, r²SCAN single point with band energies (8 atoms, 5×5×5 k-mesh, bands at 4 k-points): 14 s on 4 vCPUs (Intel Xeon).", "Our DFT code, r²SCAN DFPT Γ-point phonons, permittivity and Born charges with their ground state (8 atoms, 128 k-points, 9×9×9 k-mesh for the density and further k-points of its own for the field's response): 2.2 min on 16 vCPUs (AMD EPYC).", "pydefect, finite-size charge corrections, 14 runs: 2 to 4 s each on 4 vCPUs (AMD EPYC), summing to 34 s.", "Its runs, timed or not, include those on the perfect crystal, and the semilocal search for the defect's structures."]}}